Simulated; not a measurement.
{"formula": "HfCo7", "space_group": "P4/mmm", "property": "magnetic ground state among collinear orders", "method": {"name": "r²SCAN", "program": "dft", "known_error": "On metals of V to Ni other than oxides and halides in our tests, it told rightly whether a magnet has a net moment or is an antiferromagnet in 82 of 96, made strong magnets' net moments 14% too large on average, and gave moments to 13 of 22 that have no magnetic order. Its competing phases and elements may have used any of our builds. Put on one zero, their energies agreed within 0.13 meV per atom in nine of ten, but about one magnetic run in fifty ended in another state."}, "notes": ["The moments are spins alone, and a site's is that within a sphere whose radius is about 0.4 of its atom's shortest bond.", "A label such as Co1 counts that element's sites, in the structure's order.", "The values with spin–orbit coupling rest on a further run, with no atom moved and the spins started along c. All the others leave it out.", "Moments that are too large can reverse the polarisation's sign, as they do in iron.", "r²SCAN puts the magnetic metals Cr, Fe and Co too low in energy beside many of their compounds, so one that has been made can seem unstable, most of all where that element is among its competing phases.", "In our tests r²SCAN made most magnetic metals' net moments too large, a few by over half. A weak moment can be several times too large, and even a large one may not be real."], "caution": "Some of these results are doubtful; see the notes after them.", "values": {"magnetic_order": "ferromagnetic", "kind_of_order_is_decided_in_this_method": true, "net_moment_μB_per_formula_unit": 10.4, "magnetisation_T": 1.28, "site_moments_μB": {"Hf": -0.31, "Co1": 2.07, "Co2": 1.64, "Co3": 1.61}, "spin_polarisation_at_fermi_level_percent": -77, "with_spin_orbit": {"sizes_of_spin_moments_μB": {"Hf": 0.31, "Co": {"from": 1.61, "to": 2.07}}, "net_spin_moment_μB_per_formula_unit": 10.44}, "without_it_on_the_same_k_points": {"sizes_of_spin_moments_μB": {"Hf": 0.31, "Co": {"from": 1.62, "to": 2.08}}, "net_spin_moment_μB_per_formula_unit": 10.43}, "list_of_orders": [{"order": "parallel spins", "energy_meV_per_magnetic_atom": 0}, {"order": "spins opposed in none of the Co3–Co3 pairs at 2.41 Å, none of the Co1–Co3 pairs at 2.47 Å, all of the Co2–Co3 pairs at 2.56 Å and all of the Co1–Co2 pairs at 2.58 Å", "energy_meV_per_magnetic_atom": 155}, {"order": "spins opposed in none of the Co3–Co3 pairs at 2.41 Å, none of the Co1–Co3 pairs at 2.47 Å, half of the Co2–Co3 pairs at 2.56 Å and half of the Co1–Co2 pairs at 2.58 Å", "energy_meV_per_magnetic_atom": 173}, {"order": "spins opposed in all of the Co3–Co3 pairs at 2.41 Å, half of the Co1–Co3 pairs at 2.47 Å, half of the Co2–Co3 pairs at 2.56 Å and none of the Co1–Co2 pairs at 2.58 Å", "energy_meV_per_magnetic_atom": 199}]}, "measured": ["Measured on HfCo7 (orthorhombic): saturation magnetisation 1.08 T.", "Measured on Co7Hf (hexagonal): saturation moment per atom 0.997 μB."], "structure": {"cell": {"a": 5.158, "c": 3.57}, "sites": [["Hf", "1a", 0, 0, 0], ["Co", "1c", 0.5, 0.5, 0], ["Co", "2f", 0, 0.5, 0], ["Co", "4k", 0.2664, 0.2664, 0.5]], "relaxed_in": "r²SCAN", "starting_structure": "a calculated one from the Alexandria database"}, "ground_state": {"method": "r²SCAN", "program": "dft", "energy_above_hull_meV_per_atom": 126}, "notes_on_the_results": {"notes": ["By their coarse meshes of k-points, the list's energies can be several meV off.", "The polarisation is averaged over about 0.1 eV, and is negative since it favours the minority spin.", "The opposed moments on Hf are too small to count in the order's name, and over 0.5 μB they would make it ferrimagnetic.", "This is the lowest state found from 18 collinear starts. The list's distances and energies, per Co, are from rougher runs with fewer k-points, on the structure relaxed from parallel spins. The list leaves out further states, from +175 up."]}}